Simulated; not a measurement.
{"formula": "Sc6Ge2Te3S", "space_group": "C2/m", "property": "relaxed structure and formation energy", "method": {"name": "r²SCAN", "program": "dft", "known_error": "On compounds other than oxides and halides in our tests, it missed measured formation enthalpies by 0.06 eV per atom and volumes by 1.6% on average. Its competing phases and elements may have used any of our builds. Put on one zero, their energies agreed within 0.13 meV per atom in nine of ten, but about one magnetic run in fifty ended in another state."}, "notes": ["A learned potential took the relaxation's first steps, and DFT finished it. No distortion of lower symmetry was looked for, except any that an order of spins or orbitals brings, so the crystal may be unstable against one.", "The values with spin–orbit coupling rest on a further run, with no atom moved. All the others leave it out.", "The hull is built from a list of measured and predicted phases of these elements, in the same method. Most of those were relaxed by a learned potential and then loosely by DFT, which in a few left the potential's cell as it was.", "In our tests the cohesive energies of 22 transition metals missed by 0.4 eV per atom on average, and a compound carries its elements' errors in proportion.", "The states at the Fermi level are averaged over about 0.1 eV.", "A label such as Sc1 counts that element's sites, in the structure's order.", "The formation energy is relative to hcp Sc (ferromagnetic in r²SCAN, unlike the real metal; the moments lower that metal by about 40 meV per Sc atom), diamond Ge, trigonal Te and orthorhombic S₈.", "Our list of phases has no other structure of this formula, so none was compared."], "structure": {"cell": {"a": 17.555, "b": 3.968, "c": 8.081, "beta": 104.84}, "sites": [["Sc", "4i", 0.1586, 0, 0.6019], ["Sc", "4i", 0.1734, 0, 0.0628], ["Sc", "4i", 0.4909, 0, 0.2728], ["Ge", "4i", 0.3339, 0, 0.1698], ["Te", "2a", 0, 0, 0], ["Te", "4i", 0.3347, 0, 0.6662], ["S", "2c", 0, 0, 0.5]], "relaxed_in": "r²SCAN", "before_relaxation": {"source": "a calculated one from the Alexandria database", "space_group": "C2/m", "cell": {"a": 17.581, "b": 3.967, "c": 8.102, "beta": 104.95}, "sites": [["Sc", "4i", 0.1576, 0, 0.6], ["Sc", "4i", 0.173, 0, 0.0629], ["Sc", "4i", 0.4914, 0, 0.2744], ["Ge", "4i", 0.3337, 0, 0.17], ["Te", "2a", 0, 0, 0], ["Te", "4i", 0.3341, 0, 0.6667], ["S", "2c", 0, 0, 0.5]]}}, "values": {"formation_energy_eV_per_atom": -1.372, "energy_above_hull_meV_per_atom": 17, "cohesive_energy_eV_per_atom": 4.85, "band_gap_eV": 0.0, "states_at_fermi_level_per_eV_per_atom": 0.38, "unenhanced_sommerfeld_coefficient_mJ_per_K2_per_mol_of_atoms": 0.88, "density_g_per_cm3": 5.06, "volume_Å3_per_atom": 22.67, "magnetic_order": "none", "formation_energy_with_spin_orbit_eV_per_atom": -1.368, "band_gap_with_spin_orbit_eV": 0.0, "states_at_fermi_level_with_spin_orbit_per_eV_per_atom": 0.38, "dimensions_of_bonding": 3, "is_polar": false, "nearest_neighbours_Å": {"Sc–Ge": 2.67, "Sc–S": 2.68, "Sc–Te": 2.95}, "neighbours": {"Sc1": "2 Ge at 2.69 Å, 1 S at 2.69 Å, 3 Te (2 at 2.96 and 1 at 3.00 Å) and 3 Sc (2 at 3.63 and 1 at 3.67 Å)", "Sc2": "3 Ge (2 at 2.71 and 1 at 2.73 Å) and 3 Te (1 at 2.95 and 2 at 2.98 Å)", "Sc3": "1 Ge at 2.67 Å, 2 S at 2.68 Å, 3 Te (1 at 2.97 and 2 at 3.00 Å) and 3 Sc (1 at 3.60 and 2 at 3.63 Å)", "Ge": "6 Sc at 2.67 to 2.73 Å [octahedron, angles 85 to 95°]", "Te1 and Te2": "6 Sc at 2.95 to 3.00 Å [TeSc₆ octahedron, angles 83 to 97°]", "S": "6 Sc (4 at 2.68 and 2 at 2.69 Å) [SSc₆ octahedron, angles 84 to 96°]"}, "shortest_distances_of_other_pairs_Å": {"Ge–Ge": 3.97}, "lowest_mixture_of_other_formulas": [{"formula": "Sc2GeTe", "space_group": "P6_3/mmc", "share_of_atoms": 0.667, "formation_energy_eV_per_atom": -1.204, "structure_is_by_analogy": true}, {"formula": "Sc2TeS", "space_group": "P6_3/mmc", "share_of_atoms": 0.333, "formation_energy_eV_per_atom": -1.759, "structure_is_by_analogy": true}], "energy_above_that_mixture_meV_per_atom": 17}, "notes_on_the_results": {"notes": ["Through its 3 Te and 1 S, Sc1 shares edges with 5 Sc, and corners with 10 Sc (Sc–S/Te–Sc 84 to 180°). Through its 3 Te, Sc2 shares edges with 3 Sc, and corners with 9 Sc (Sc–Te–Sc 83 to 180°). Through its 3 Te and 2 S, Sc3 shares edges with 8 Sc, and corners with 9 Sc (Sc–S/Te–Sc 83 to 180°). That count leaves out Ge.", "No lower state came from starting with parallel or opposed spins."]}, "run_times": {"relaxation_and_ground_state": ["The learned potential PET-MAD, first guess at the structure, which DFT may not use (12 atoms): 10 s on 4 vCPUs (Intel Xeon).", "r²SCAN single point, 4 runs (12 atoms): from 16 s (135 k-points, light settings) to 19 s (36 k-points, spin-polarised) on 4 vCPUs (AMD EPYC), summing to 70 s.", "r²SCAN single point, 9 runs: from 9 s (12 atoms, 135 k-points, spin-polarised, light settings) to 45 s (24 atoms, 72 k-points, spin-polarised, light settings) on 16 vCPUs (AMD EPYC), summing to 3.4 min.", "r²SCAN relaxation, 2 runs (12 atoms): 23 s (160 k-points, 5 steps) and 26 s (405 k-points, 4 steps) on 16 vCPUs (AMD EPYC).", "r²SCAN single point with band energies (12 atoms, 200 k-points, bands at 239 k-points): 19 s on 16 vCPUs (AMD EPYC).", "r²SCAN single point with density of states (12 atoms, 80 k-points, 640-point k-mesh for the density of states): 15 s on 16 vCPUs (AMD EPYC).", "r²SCAN+SOC single point with density of states (12 atoms, 80 k-points, 640-point k-mesh for the density of states): 42 s on 16 vCPUs (AMD EPYC).", "Together these used 93 vCPU-minutes."]}}